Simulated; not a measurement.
{"property": "hyperfine couplings of a paramagnetic defect, as ESR and ENDOR would see them", "host": "monoclinic ZrO₂", "formula": "ZrO2", "defect": "Sc on a site of Zr", "symbol": "Sc_Zr", "charge": 1, "spin_S": "1", "method": "Every coupling is calculated by DFT, and not measured, in the plane-wave PAW program VASP 6.6.1 (a patched build), with the tensors as in Szász, Hornos, Marsman and Gali (Phys. Rev. B 88, 075202). Each is under its method's name: the screened hybrid HSE06; DD-PBE0, an unscreened hybrid with a share of 1/ε∞ = 0.206 of exact exchange (with ε∞ from r²SCAN in our DFT code); the meta-GGA r²SCAN; or the GGA PBEsol. With less exact exchange a trapped carrier tends to spread further. The cell has 144 sites, on r²SCAN's lattice from our DFT code, with the Γ point alone, a cutoff of 400 eV and the PAW files O, Sc_sv and Zr_sv_GW. The starting structure and the spin came from an earlier search over sites, shapes and spins, in r²SCAN and HSE06 in our DFT code. HSE06 relaxed it at that spin, aiming at forces under 0.05 eV/Å. Each method was then made self-consistent at that one structure and spin, from HSE06's orbitals. The contact term includes VASP's perturbative term for the core's polarisation at O and Sc, which VASP finds with a GGA's potential in every method. It leaves out the frozen core's polarisation at Zr. No zero-field splitting is given, since this method can't give one for spins on heavier atoms or on separate anions. The calculation is scalar-relativistic, with no spin–orbit coupling, and so has no g shift and no orbital term. It has no vibrations either. Nuclear spins, moments and abundances are from EasySpin's table, after Stone (IAEA INDC(NDS)-0658 and 0650).", "lab_check": "For nuclei other than transition-metal guests' own, the method passed its check against 73 measured couplings of 45 centres: HSE06's median error in a coupling's size was 7%, with 65 within 30%. DD-PBE0's was 7%, r²SCAN's 10% and PBEsol's 19%. HSE06's median error in 16 measured quadrupole couplings' sizes was 8%, and 58 of 71 centres had the point group of their source's model. Signs weren't checked, and many of the measured values were read from abstracts or from others' tables. Another 8 measured centres have no finished calculation.", "known_error": "In tests in HSE06 on a few centres, the largest coupling of the atom with the most spin changed by up to 7% in a cell twice as large (5 centres, in SiC, AlN, Si₃N₄ and HfO₂), by up to 3% with a higher cutoff and finer grids (9 centres), and by under 1% when relaxed further (10). In the first two of those tests, weaker couplings changed by up to 11% and 6%. All of those were at the Γ point. For five more centres in smaller cells of InGaZnO₄, In₂O₃ and ZnO, three of them at a mean-value point, the higher cutoff and finer grids changed none by over 4%. In narrower gaps the spin reaches further, and the errors are larger: for Se⁺ in Si, in PBEsol, 512 sites on a mesh changed the nearest Si's coupling by about 20%, and a weaker one by over a factor of two. Each PAW file was tested on a few small radicals or free ions, against all-electron X2C in PySCF in the same functional, with the coupling's operator by our own code. Each isotope below has VASP's error in a for the worst test with s-like spin, and for the worst with pure p or d spin, whose a comes from polarisation alone, where there was such a test. Those errors are percentages of the all-electron HSE06 value, and a positive one lies on the side away from zero. With p or d spin, much of r²SCAN's and PBEsol's difference from HSE06 in a is this error in the core's treatment, so b and the atoms' spins compare the functionals more fairly. The field gradients weren't tested in that way. Quadrupole couplings of B, Zn, Ga, Ge and In may be somewhat off. Searching 61 defects again, with three times the random moves, found a lower state at 7 of their 183 stable charges (4%).", "definitions": "Couplings are for H = S·A·I, with the state's whole spin S, and include the sign of the isotope's magnetic moment. The isotropic part a is the contact term. The axial part b is half of the dipolar principal value of largest size, so an axial tensor has a + 2b along its axis and a − b across it. At g = 2, 28.0 MHz splits a line by 1 mT. Vzz is the electric field gradient's principal value of largest size, and η is |Vxx − Vyy|/|Vzz|. In the methods other than HSE06, b and Vzz are from the principal values whose axes lie nearest to HSE06's. An atom's spin is the net spin, in electrons, of all the space that is nearer to it than to any other atom, so a vacancy's is shared among its neighbours. The parts by angular momentum are those within its PAW sphere, which misses much of a diffuse orbital and can take in some of a neighbour's. Places are in Å from the defect's middle. They and the axes are in the Cartesian frame of the primitive cell below. A small v is a vacancy.", "notes": ["The search met a lower state, at this charge or another, in which the host had rearranged further or another defect had formed. That state wasn't taken as a start.", "A small a of Zr is rough, and wasn't used in finding the point group. The couplings were calculated with VASP's fine grid doubled. "], "structure_in_HSE06": {"in_words": "One Sc lies on a 7-fold site of Zr, with 7 O at 2.10 to 2.22 Å.", "atoms_as_element_x_y_z_spin": ["Sc 0.00 0.00 0.00 -0.02", "O -1.43 1.18 0.98 0.00", "O -0.53 -1.46 -1.45 0.00", "O -0.93 -1.52 1.20 0.01", "O 1.80 -1.16 0.29 0.84", "O 1.02 0.83 1.73 0.08", "O 1.54 1.32 -0.82 0.83", "O -0.92 1.13 -1.67 0.00"]}, "spin_on_all_atoms_by_element": {"HSE06": {"O": 2.07, "Sc": -0.01, "Zr": -0.06}, "DD-PBE0": {"O": 2.07, "Sc": -0.01, "Zr": -0.06}, "r²SCAN": {"O": 2.09, "Sc": -0.02, "Zr": -0.07}, "PBEsol": {"O": 2.08, "Sc": -0.02, "Zr": -0.06}}, "isotopes": {"⁴⁵Sc": {"I": "7/2", "γ/2π_MHz/T": 10.359, "Q_barn": -0.22, "natural_abundance_percent": 100.0, "tests_on_radicals": {"with pure d spin": {"all_electron_a_in_HSE06_MHz": -230, "VASP's_error_percent": {"HSE06": 3, "r²SCAN": -24, "PBEsol": 4}}, "with s-like spin": {"all_electron_a_in_HSE06_MHz": 1569, "VASP's_error_percent": {"HSE06": -4, "r²SCAN": 1, "PBEsol": -4}}, "VASP's_error_in_b_in_HSE06_percent": 13}}, "¹⁷O": {"I": "5/2", "γ/2π_MHz/T": -5.774, "Q_barn": -0.0256, "natural_abundance_percent": 0.038, "tests_on_radicals": {"with s-like spin": {"all_electron_a_in_HSE06_MHz": -275, "VASP's_error_percent": {"HSE06": 3, "r²SCAN": 15, "PBEsol": 6}}, "with pure p spin": {"all_electron_a_in_HSE06_MHz": -58.8, "VASP's_error_percent": {"HSE06": 5, "r²SCAN": 69, "PBEsol": 19}}, "VASP's_error_in_b_in_HSE06_percent": 2}}, "⁹¹Zr": {"I": "5/2", "γ/2π_MHz/T": -3.975, "Q_barn": -0.176, "natural_abundance_percent": 11.22, "tests_on_radicals": {"with pure d spin": {"all_electron_a_in_HSE06_MHz": 241, "VASP's_error_percent": {"HSE06": 16, "r²SCAN": 58}}, "with s-like spin": {"all_electron_a_in_HSE06_MHz": -255, "VASP's_error_percent": {"HSE06": -12, "r²SCAN": -9, "PBEsol": -10}}, "VASP's_error_in_b_in_HSE06_percent": 0}}}, "about_the_shells": "No symmetry was imposed on the runs. The approximate point group has those of the crystal's operations that keep the nearby atoms within 0.07 Å (0.2 Å in a flexible network, if its bonds match), and the main spins and their couplings within 15%, in HSE06 or on a mesh if one was run. Spins and tensors are averaged over it, since the supercell and its k-point often have less symmetry than the defect. Where they split like nuclei by more than that, the group found is too low. A shell is the nuclei of one element that lie about as far from the defect's middle and whose principal values match within about 5% of the largest, by symmetry or by chance. Its values are their mean, and its place, neighbours and axis are those of one of them. Only the defect's own atoms, those with the most spin and the most strongly coupled are given, and none that lies nearly as close to the defect's image in the next cell. The values are for one frozen structure, whose spin can be gathered on fewer atoms than ESR finds. A real centre that hops or tunnels between like distortions shows their average, and one on another of the host's sites may differ.", "approximate_point_group": "C1", "shells": [{"nucleus": "⁴⁵Sc", "count": 1, "role": "the defect's own", "place_Å": "0.00 0.00 0.00", "from_the_nearest_atom_with_the_most_spin_Å": 2.16, "neighbours": "7 O at 2.10 to 2.22 Å", "spin_on_each_atom": {"HSE06": -0.015, "DD-PBE0": -0.015, "r²SCAN": -0.018, "PBEsol": -0.015}, "spin_in_its_sphere_in_HSE06": {"s": -0.002, "p": -0.003, "d": -0.016}, "isotropic_a_MHz": {"HSE06": -11.9, "DD-PBE0": -11.6, "r²SCAN": -13.9, "PBEsol": -9.57}, "core's_part_of_a_in_HSE06_MHz": 1.14, "axial_b_MHz": {"HSE06": 0.54, "DD-PBE0": 0.51, "r²SCAN": 0.46, "PBEsol": 0.46}, "principal_values_in_HSE06_MHz": [-12.8, -12.1, -10.8], "axis_of_b_in_HSE06": "0.55 0.80 -0.22", "quadrupole_coupling_eQVzz/h_MHz": {"HSE06": 9.31, "DD-PBE0": 9.15, "r²SCAN": 8.76, "PBEsol": 8.43}, "η_in_HSE06": 0.98}, {"nucleus": "¹⁷O", "count": 1, "role": "the one with the most spin in HSE06", "place_Å": "1.80 -1.16 0.29", "neighbours": "1 Sc at 2.16 Å and 2 Zr at 2.19 to 2.26 Å", "spin_on_each_atom": {"HSE06": 0.84, "DD-PBE0": 0.814, "r²SCAN": 0.738, "PBEsol": 0.566}, "spin_in_its_sphere_in_HSE06": {"s": 0.012, "p": 0.668}, "isotropic_a_MHz": {"HSE06": -22.1, "DD-PBE0": -20.2, "r²SCAN": -42.9, "PBEsol": -10.4}, "core's_part_of_a_in_HSE06_MHz": 52.5, "axial_b_MHz": {"HSE06": -61.8, "DD-PBE0": -60.2, "r²SCAN": -55.2, "PBEsol": -41.3}, "principal_values_in_HSE06_MHz": [-146, 39.9, 39.6], "axis_of_b_in_HSE06": "0.44 0.67 -0.59", "quadrupole_coupling_eQVzz/h_MHz": {"HSE06": -14.8, "DD-PBE0": -14.4, "r²SCAN": -12.9, "PBEsol": -9.23}, "η_in_HSE06": 0.1}, {"nucleus": "¹⁷O", "count": 1, "place_Å": "1.54 1.32 -0.82", "from_the_nearest_atom_with_the_most_spin_Å": 2.73, "neighbours": "1 Sc at 2.19 Å and 2 Zr at 2.19 to 2.30 Å", "spin_on_each_atom": {"HSE06": 0.829, "DD-PBE0": 0.804, "r²SCAN": 0.738, "PBEsol": 0.618}, "spin_in_its_sphere_in_HSE06": {"s": 0.012, "p": 0.671}, "isotropic_a_MHz": {"HSE06": -25.9, "DD-PBE0": -23.7, "r²SCAN": -46.2, "PBEsol": -14.8}, "core's_part_of_a_in_HSE06_MHz": 53.2, "axial_b_MHz": {"HSE06": -58.5, "DD-PBE0": -56.5, "r²SCAN": -50.1, "PBEsol": -33.0}, "principal_values_in_HSE06_MHz": [-143, 36.8, 28.5], "axis_of_b_in_HSE06": "-0.39 0.43 0.82", "quadrupole_coupling_eQVzz/h_MHz": {"HSE06": -13.8, "DD-PBE0": -13.2, "r²SCAN": -11.4, "PBEsol": -6.98}, "η_in_HSE06": 0.12}, {"nucleus": "¹⁷O", "count": 1, "place_Å": "1.83 0.75 -3.32", "from_the_nearest_atom_with_the_most_spin_Å": 4.08, "neighbours": "3 Zr at 2.05 to 2.22 Å", "spin_on_each_atom": {"HSE06": 0.095, "DD-PBE0": 0.103, "r²SCAN": 0.117, "PBEsol": 0.128}, "spin_in_its_sphere_in_HSE06": {"s": 0.003, "p": 0.086}, "isotropic_a_MHz": {"HSE06": -9.28, "DD-PBE0": -8.76, "r²SCAN": -11.4, "PBEsol": -5.27}, "core's_part_of_a_in_HSE06_MHz": 6.93, "axial_b_MHz": {"HSE06": -8.19, "DD-PBE0": -8.73, "r²SCAN": -9.6, "PBEsol": -9.45}, "principal_values_in_HSE06_MHz": [-25.7, -1.27, -0.93], "axis_of_b_in_HSE06": "-0.09 -0.07 0.99", "quadrupole_coupling_eQVzz/h_MHz": {"HSE06": -1.99, "DD-PBE0": -2.1, "r²SCAN": -2.19, "PBEsol": -2.13}, "η_in_HSE06": 0.69}, {"nucleus": "¹⁷O", "count": 1, "place_Å": "1.02 0.83 1.73", "from_the_nearest_atom_with_the_most_spin_Å": 2.57, "neighbours": "2 Zr at 2.04 to 2.08 Å and 1 Sc at 2.17 Å", "spin_on_each_atom": {"HSE06": 0.08, "DD-PBE0": 0.091, "r²SCAN": 0.119, "PBEsol": 0.156}, "spin_in_its_sphere_in_HSE06": {"s": 0.002, "p": 0.072}, "isotropic_a_MHz": {"HSE06": -7.03, "DD-PBE0": -6.94, "r²SCAN": -10.6, "PBEsol": -6.03}, "core's_part_of_a_in_HSE06_MHz": 5.82, "axial_b_MHz": {"HSE06": -6.77, "DD-PBE0": -7.58, "r²SCAN": -9.64, "PBEsol": -11.6}, "principal_values_in_HSE06_MHz": [-20.6, -0.48, -0.04], "axis_of_b_in_HSE06": "-0.27 -0.45 0.85", "quadrupole_coupling_eQVzz/h_MHz": {"HSE06": -1.42, "DD-PBE0": -1.63, "r²SCAN": -2.2, "PBEsol": -2.71}, "η_in_HSE06": 0.67}, {"nucleus": "¹⁷O", "count": 1, "place_Å": "1.47 -1.84 2.83", "from_the_nearest_atom_with_the_most_spin_Å": 2.65, "neighbours": "3 Zr at 2.04 to 2.23 Å", "spin_on_each_atom": {"HSE06": 0.073, "DD-PBE0": 0.08, "r²SCAN": 0.095, "PBEsol": 0.107}, "spin_in_its_sphere_in_HSE06": {"s": 0.002, "p": 0.067}, "isotropic_a_MHz": {"HSE06": -7.16, "DD-PBE0": -6.89, "r²SCAN": -9.43, "PBEsol": -5.11}, "core's_part_of_a_in_HSE06_MHz": 5.4, "axial_b_MHz": {"HSE06": -6.14, "DD-PBE0": -6.6, "r²SCAN": -7.3, "PBEsol": -6.83}, "principal_values_in_HSE06_MHz": [-19.4, -1.43, -0.61], "axis_of_b_in_HSE06": "-0.13 0.06 0.99", "quadrupole_coupling_eQVzz/h_MHz": {"HSE06": -1.58, "DD-PBE0": -1.67, "r²SCAN": -1.74, "PBEsol": -1.61}, "η_in_HSE06": 0.65}, {"nucleus": "¹⁷O", "count": 1, "place_Å": "2.34 -1.85 -2.29", "from_the_nearest_atom_with_the_most_spin_Å": 2.73, "neighbours": "3 Zr at 2.06 to 2.14 Å", "spin_on_each_atom": {"HSE06": 0.035, "DD-PBE0": 0.04, "r²SCAN": 0.053, "PBEsol": 0.064}, "spin_in_its_sphere_in_HSE06": {"s": 0.001, "p": 0.033}, "isotropic_a_MHz": {"HSE06": -2.22, "DD-PBE0": -2.16, "r²SCAN": -3.73, "PBEsol": -1.66}, "core's_part_of_a_in_HSE06_MHz": 2.69, "axial_b_MHz": {"HSE06": -3.29, "DD-PBE0": -3.65, "r²SCAN": -4.54, "PBEsol": -4.95}, "principal_values_in_HSE06_MHz": [-8.8, 1.18, 0.96], "axis_of_b_in_HSE06": "-0.28 0.62 0.73", "quadrupole_coupling_eQVzz/h_MHz": {"HSE06": 0.73, "DD-PBE0": 0.78, "r²SCAN": 0.92, "PBEsol": 0.93}, "η_in_HSE06": 0.78}, {"nucleus": "⁹¹Zr", "count": 1, "place_Å": "3.18 -2.65 -0.50", "from_the_nearest_atom_with_the_most_spin_Å": 2.19, "neighbours": "7 O at 2.06 to 2.25 Å", "spin_on_each_atom": {"HSE06": -0.012, "DD-PBE0": -0.012, "r²SCAN": -0.014, "PBEsol": -0.01}, "spin_in_its_sphere_in_HSE06": {"s": -0.003, "p": -0.001, "d": -0.009}, "isotropic_a_MHz": {"HSE06": 5.34, "DD-PBE0": 5.16, "r²SCAN": 4.98, "PBEsol": 4.03}, "axial_b_MHz": {"HSE06": 0.31, "DD-PBE0": 0.29, "r²SCAN": 0.25, "PBEsol": 0.15}, "principal_values_in_HSE06_MHz": [5.97, 5.16, 4.89], "axis_of_b_in_HSE06": "0.70 -0.54 -0.47", "quadrupole_coupling_eQVzz/h_MHz": {"HSE06": -26.0, "DD-PBE0": -25.5, "r²SCAN": -23.6, "PBEsol": -21.3}, "η_in_HSE06": 0.17}], "agreement_between_methods": {"about": "Each is against HSE06. The overlap is 1 − Σ|s − s′|/Σ(|s| + |s′|) over all atoms, and is 1 where their spins are the same. The counts and the mean are over the shells above that have a principal value of 5 MHz or more in HSE06, and the mean is of the changes' sizes, in the principal value whose axis lies nearest to that of HSE06's largest. DD-PBE0 has nearly HSE06's share of exact exchange in this host, so their agreement is little test.", "DD-PBE0": {"overlap_of_the_atoms'_spins": 0.98, "shells_with_the_same_sign_of_a": "8 of 8", "same_strongest_shell": true, "mean_change_in_the_largest_principal_value_percent": 4}, "r²SCAN": {"overlap_of_the_atoms'_spins": 0.9, "shells_with_the_same_sign_of_a": "8 of 8", "same_strongest_shell": true, "mean_change_in_the_largest_principal_value_percent": 21}, "PBEsol": {"overlap_of_the_atoms'_spins": 0.77, "shells_with_the_same_sign_of_a": "8 of 8", "same_strongest_shell": true, "mean_change_in_the_largest_principal_value_percent": 26}}, "host_crystal": {"space_group": "P2_1/c", "primitive_cell_Å": ["5.1534 0.0000 -0.0098", "0.0000 5.2249 0.0000", "-0.8617 0.0000 5.2606"], "supercell_matrix": [[-1, -2, -1], [1, -2, 1], [-2, 1, 1]], "nearest_image_Å": 12.5}, "run_times": ["a rough start in PBEsol or PBEsol+U, an HSE06 relaxation, and the couplings in HSE06 and then in the three other methods, in VASP (144 atoms): 9,665 s on 16 vCPUs (Intel Xeon)."]}